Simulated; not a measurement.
{"formula": "YMgIn", "space_group": "P6_3/mmc", "property": "Bader charges", "method": {"name": "r²SCAN, with Bader's analysis of the density", "program": "our DFT code", "known_error": "In our tests on over 100 crystals, our DFT code's and VASP's mean charges of an element differed by 0.01 e in the median, and by about 0.3 e at most, in perchlorates, where our DFT code's match a calculation with all the electrons."}, "notes": ["A Bader charge is not an oxidation state: in a salt it's usually smaller, and in an alloy it also counts how the atoms share the space.", "Our own script averages the atoms' charges, and gives any maximum of the density on a bond between two like atoms of a non-metal or metalloid to those atoms.", "Electrons between the atoms, as in an electride, count as an atom's unless the density has a maximum there."], "values": {"mean_charges_e": {"Y": 1.42, "Mg": 1.33, "In": -2.75}, "mean_basin_volumes_Å3": {"Y": 19.3, "Mg": 8.8, "In": 47.3}}, "structure": {"cell": {"a": 4.902, "c": 7.25}, "sites": [["Y", "2a", 0, 0, 0], ["Mg", "2c", "1/3", "2/3", 0.25], ["In", "2d", "1/3", "2/3", 0.75]], "relaxed_in": "r²SCAN", "starting_structure": "a calculated one from the Alexandria database"}, "ground_state": {"method": "r²SCAN", "program": "our DFT code", "energy_above_hull_meV_per_atom": 37, "magnetic_order": "none"}, "notes_on_the_results": {"notes": ["The remaining notes are on the crystal's structure and ground state.", "The crystal lies 37 meV per atom above another structure of this formula, one from the Materials Project in space group P-62m."]}, "run_times": {"this_property": ["Our DFT code, r²SCAN single point with Bader charges (6 atoms, 700 k-points): 11 s on 4 vCPUs (AMD EPYC)."]}}